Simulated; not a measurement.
{"formula": "Ba3Y2O6", "space_group": "I4/mmm", "property": "point defect", "of": {"defect": "Ba on Y's site"}, "method": {"name": "r²SCAN supercell at one k-point, searched from several starting structures in PBEsol, corrected for its size, and set against HSE06's band edges", "program": "VASP 6.6.1, with our DFT code for the band edges and the permittivity, and pydefect 0.10.1 for the correction"}, "notes": ["Charges from +1 to −1 were calculated, in a supercell of 55 atoms whose images lie 9.8 Å apart. There, at one mean-value k-point, away from Γ, VASP relaxed ten defect structures with PBEsol, and then, with r²SCAN, the best at each charge that the defect held. A relaxation stops, often at its first step in the second functional, once it is predicted to gain under 4 meV more in the first or 8 meV in the second, and that gain is counted. One that runs out of steps may have up to 50 meV left. The size correction (after Kumagai and Oba) uses a static permittivity of 21 to 59 by axis.", "Only the nearest neighbours are listed, so longer bonds may be left out.", "The remaining notes are on the crystal's structure and ground state.", "The gap in r²SCAN is typically 20 to 30% too narrow, by our tests."], "caution": "Some of these results are doubtful; see the notes after them.", "values": {"stable_charges": null, "transition_levels": null}, "structure": {"cell": {"a": 4.374, "c": 21.475}, "sites": [["Ba", "2a", 0, 0, 0], ["Ba", "4e", 0, 0, 0.1828], ["Y", "4e", 0, 0, 0.3987], ["O", "4e", 0, 0, 0.3001], ["O", "8g", 0, 0.5, 0.0826]], "relaxed_in": "r²SCAN", "starting_structure": "a calculated one from the Materials Project"}, "ground_state": {"method": "r²SCAN", "program": "our DFT code", "energy_above_hull_meV_per_atom": 48, "magnetic_order": "none"}, "notes_on_the_results": {"notes": ["The band edges are HSE06's, by our DFT code, 4.0 eV apart. Aligned by the mean electrostatic potential, HSE06's valence-band top lies 0.74 eV below r²SCAN's, and its conduction-band bottom 0.34 eV above r²SCAN's, whose gap is 2.91 eV with the supercell's settings. Unless it is said below, a deep level stays put while those edges move, so its depth changes by that edge's shift.", "The defect's levels aren't settled, since at a charge of +1 and −1 the whole cell rearranged. Started from the same rearrangement, the perfect supercell gains nothing that matters in PBEsol, so the rearrangement is the defect's own, and reaches too far for this cell.", "The study goes on without counting those runs of the defect, so none of the numbers below is settled. As the Fermi level rises through the gap, the defect's charge goes from 0 to −1. (0/−1) lies 1.00 eV above the valence-band top and 2.98 eV below the conduction-band bottom: its hole traps itself on a pair of O that were 2.98 Å apart. That comes from the closed shell's own orbital, counted from the band edge, which avoids the self-interaction that spreads such a carrier. This level moves with that edge, so HSE06's shift is no part of its depth.", "At a charge of −1, it has 4 O at 2.46 Å, where Y had 5 O at 2.12 to 2.22 Å (of which 1 O is now 3.06 Å away), and lies 1.0 Å off the site. At a charge of 0 the defect has the trapped hole. It is shared by two O, which close from 2.98 to 2.53 Å and hold 42% and 34% of its orbital.", "Formation energy, not settled: 1.42 eV with the Fermi level in mid-gap (2.41 eV at the valence-band top and −0.58 eV at the conduction-band bottom), under the conditions of growth that favour the defect most, with chemical potentials, counted from the elements at 0 K, of −4.42 eV for Ba and −8.14 eV for Y, in equilibrium with O₂ gas at 1000 K and 1 bar, solid BaO from the Materials Project and solid BaY₂O₄ from the Materials Project. Under the conditions that favour it least, it costs 2.18 eV more. Where the energy is below zero, the defect would form until it had moved the Fermi level. These energies put the crystal 48 meV per atom above its competing phases of other formulas, so it is taken as level with them, which narrows the chemical potentials' range or fixes them.", "At a charge of 0 the defect can capture an electron from the conduction-band bottom, which frees 2.98 eV. Its luminescence isn't settled, since its levels aren't, so these numbers are only for information. The atoms then move, by 4.6 amu^½ Å in mass-weighted distance, and give 1.32 eV to phonons, so the emission peaks at 1.67 eV. Of that relaxation, 0.44 eV is the correction for the cell's size, mostly for the ions' polarisation beyond it. The motion and its forces are only those within the cell. By the forces that set off that motion, the phonons' mean energy is 40 meV, and so the Huang–Rhys factor is 33. That makes the band 0.54 eV wide at half its height in the cold, and 0.67 eV at 300 K. The two states' parabolas cross 0.53 eV up, which is the classical barrier to capture without light. Any error in HSE06's gap passes into these energies.", "At a charge of +1 and −1 at least one starting structure didn't settle, or rearranged the whole cell, and is left out.", "These further numbers aren't settled. States at a charge of +1 and −1 aren't counted, since the whole cell rearranged. If they are counted, then by r²SCAN's own states, at +1, 0 and −1, without the trapped one, (+1/−1) lies 0.98 eV above the valence-band top. The formation energy in mid-gap is then 1.01 eV, under the conditions of growth that favour the defect most.", "The remaining notes are on the crystal's structure and ground state.", "Learned potentials relaxed some other structures of this formula and put them higher, and DFT didn't calculate them, so one may still be lower."], "on_the_method": {"known_error": "This sort of defect wasn't checked systematically, but donors' levels deeper than 0.1 eV were 0.4 eV from measured ones on average, and anion vacancies' 0.6 eV; formation energies were 0.5 eV off for Schottky and Frenkel pairs, nearly all in halides, and a like calculation of neutral oxygen vacancies was 0.8 eV off."}}, "run_times": {"this_property": ["Our DFT code, r²SCAN single point (11 atoms, 64 k-points): 3 s on 4 vCPUs (AMD EPYC 9R45).", "Our DFT code, HSE06 single point (11 atoms, 64 k-points): 11 min on 16 vCPUs (AMD EPYC).", "Our DFT code, r²SCAN single point with band energies (11 atoms, 147 k-points, bands at 4 k-points): 9 s on 4 vCPUs (AMD EPYC).", "Our DFT code, r²SCAN DFPT Γ-point phonons, permittivity and Born charges with their ground state (11 atoms, 72 k-points, further k-points of its own for the field's response): 20 s on 16 vCPUs (AMD EPYC).", "pydefect, finite-size charge corrections, 15 runs: 2 to 5 s each on 4 vCPUs (AMD EPYC), summing to 46 s.", "Its runs, timed or not, include those on the perfect crystal, and any on an element, but not those behind its hull of competing phases."]}}